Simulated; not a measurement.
{"material": "NaNb₀.₂₅Sb₀.₇₅O₃/NaTa₀.₅Sb₀.₅O₃ on NaNb₀.₂₅Sb₀.₇₅O₃(001)", "family": "junctions of perovskite oxides", "design": {"substrate": "NaNb0.25Sb0.75O3", "face": "001", "first": "NaNb0.25Sb0.75O3", "second": "NaTa0.5Sb0.5O3"}, "junction": "NaNb₀.₂₅Sb₀.₇₅O₃/NaTa₀.₅Sb₀.₅O₃ on NaNb₀.₂₅Sb₀.₇₅O₃(001)", "structure": "perovskite", "substrate": "NaNb₀.₂₅Sb₀.₇₅O₃", "face": "(001)", "method": {"program": "dft", "version": "0.2.0 for most permittivities and relaxations of superlattices", "settings": "PAW at 520 eV. Each layer is relaxed in r²SCAN as a strained bulk crystal. Its band edges are those of a dielectric-dependent hybrid, which is PBE0 with its share of exact exchange set once to the inverse of the layer's electronic permittivity in r²SCAN. r²SCAN adds the shifts from a finer k-mesh and from spin–orbit coupling. The potentials at the atoms of an r²SCAN superlattice line up the two layers, whose middles are held while the interfaces relax, and the barriers are the mean of its two interfaces'."}, "check_against_measurements": {"summary": "The barrier for holes was compared with five measured junctions (Schafranek et al., 2011; Treske et al., 2015; Baniecki et al., 2017; Kim et al., 2019; Hoffmann et al., 2026), which are too few for a verdict. Two of the five are photoemission values that their authors think 0.3 and 0.4 eV too small, and two more junctions were left out since laboratories disagree. Its mean error was 0.58 eV in a value, more than the measured values' mean size of 0.34 eV, and 0.43 eV in a change between two junctions, which beats predicting no change (0.73 eV) only through one of the five. Two barriers calculated as 1.1 eV were measured as 0.16 and 0.30 eV, and one calculated as −0.54 eV as 0.15 eV. HSE06, which hadn't been chosen beforehand, did better on the same five, with 0.37 eV in a value and 0.16 eV in a change. The barrier for electrons did worse than predicting no change, with a mean error of 1.2 eV on six junctions, whose values were derived from valence offsets and gaps, or from tunnelling fits that their authors call underestimates (Kim et al., 2017 and 2019; Cho et al., 2021). Alloys and the gaps are unchecked.", "properties": {"barrier for holes": {"bar": "missed, with too few cases, an error in a change of 0.43 eV, against a bar of 0.35 and 0.73 for predicting no change, and an error in a value of 0.58 eV, against a bar of 0.17", "least_change_taken_as_resolved": "0.75 eV"}}, "failed": {"barrier for electrons": "an error in a change of 0.83 eV, against a bar of 0.13 and 0.27 for predicting no change"}}, "warnings": "An alloy is one small ordered cell, the interfaces are undoped, and the atoms don't vibrate. Whether a layer could be grown, or would relax its strain, separate or take another structure, is untested. Each bulk layer keeps a centre of inversion, so a ferroelectric is calculated unpolarised. The superlattice's free planes can polarise. In five junctions with a titanate, barring their moves in the plane changed the r²SCAN line-up by up to 0.05 eV. Relaxed in the DFT code's r²SCAN, eleven alloys' lattice constants lay from 0.1% below to 0.8% above the interpolated ones, so an alloy's strains can be out by that much. Two B cations in equal amounts are in rock-salt order, whose gap may be far from a random alloy's. The layers share an AO plane at one interface and a BO₂ plane at the other, and the barriers are the mean of the two. Those planes leave no charge even where the cations' valences differ, so any electron gas is left out.", "definitions": "The barrier for electrons is the second layer's conduction edge less the first's, and that for holes is the first's valence edge less the second's. Of the four methods, the last is the result, and the only one that the check against measurements speaks of. The substrate only sets the lattice in the plane. Strain is positive under tension, against a lattice that in an alloy is interpolated linearly between calculated ones.", "barriers_from_the_first_layer_into_the_second_eV": {"r²SCAN": {"electrons": 0.776, "holes": -0.01}, "HSE06": {"electrons": 0.894, "holes": -0.061}, "dielectric-dependent hybrid": {"electrons": 0.922, "holes": -0.034}, "that hybrid with spin–orbit coupling": {"electrons": 0.885, "holes": -0.031}}, "calculated_alignment": "between straddling and staggered, as one barrier is under 0.1 eV", "layers": [{"material": "NaNb₀.₂₅Sb₀.₇₅O₃", "is_an_ordered_model_of_an_alloy": true, "strains_along_the_cell_vectors_in_the_plane_percent": [0.0, 0.0], "principal_strains_in_the_plane_percent": [0.0, 0.0], "strain_along_the_growth_percent": 0.15, "mean_bonds_A": {"Nb–O": 1.976, "Sb–O": 1.979}, "mean_B_O_B_angles_degrees": {"in the plane": 153.2, "across the plane": 153.9}, "electronic_permittivity_r2scan": 4.1, "share_of_exact_exchange": 0.244, "orbitals_of_the_edges_r2scan": {"valence": {"O 2p": 0.998}, "conduction": {"O 2s": 0.188, "O 2p": 0.338, "Nb 5s": 0.018, "Nb 4d": 0.025, "Sb 5s": 0.374, "Na 3s": 0.054}}, "gap_eV": {"r²SCAN": 2.973, "HSE06": 3.971, "dielectric-dependent hybrid": 4.662, "that hybrid with spin–orbit coupling": 4.667}, "structure_before_relaxing_A": {"symbols": ["O", "O", "O", "O", "O", "O", "O", "O", "O", "O", "O", "O", "Nb", "Sb", "Sb", "Sb", "Na", "Na", "Na", "Na"], "cell": [[5.442, 0.0, 0.0], [0.0, 5.442, 0.0], [0.0, 0.0, 7.697]], "positions": [[1.22445, 1.49655, -0.192404], [3.94545, 1.22445, 0.192404], [1.49655, 4.21755, -0.192404], [4.21755, 3.94545, 0.192404], [0.27213, 0.0, 1.92425], [2.44887, 2.721, 1.92425], [1.22445, 1.49655, 4.040904], [3.94545, 1.22445, 3.656096], [1.49655, 4.21755, 4.040904], [4.21755, 3.94545, 3.656096], [-0.27213, 0.0, 5.77275], [2.99313, 2.721, 5.77275], [0.0, 0.0, 0.0], [2.721, 2.721, 0.0], [0.0, 0.0, 3.8485], [2.721, 2.721, 3.8485], [2.721, 0.0, 1.92425], [0.0, 2.721, 1.92425], [2.721, 0.0, 5.77275], [0.0, 2.721, 5.77275]]}, "structure_after_relaxing_A": {"symbols": ["O", "O", "O", "O", "O", "O", "O", "O", "O", "O", "O", "O", "Nb", "Sb", "Sb", "Sb", "Na", "Na", "Na", "Na"], "cell": [[5.442, 0.0, 0.0], [0.0, 5.442, 0.0], [-0.002079, 0.012247, 7.70858]], "positions": [[1.140234, 1.592695, 7.419682], [3.854881, 1.144895, 0.295484], [1.58504, 4.309352, 7.413096], [4.299687, 3.861552, 0.288898], [0.405417, 0.086169, 1.933619], [2.258472, 2.844776, 1.930765], [1.107505, 1.614008, 4.185324], [3.827213, 1.122971, 3.507393], [1.612708, 4.331276, 4.201187], [4.332416, 3.840239, 3.523256], [5.034504, -0.073922, 5.77496], [3.181449, 2.609471, 5.777815], [-0.0, 0.0, 0.0], [2.721, 2.721, -0.0], [-0.00104, 0.006123, 3.85429], [2.71996, 2.727123, 3.85429], [2.742239, -0.174219, 1.915893], [-0.039127, 2.547276, 1.920267], [2.697682, 0.186466, 5.792687], [0.037048, 2.906971, 5.788313]]}}, {"material": "NaTa₀.₅Sb₀.₅O₃", "is_an_ordered_model_of_an_alloy": true, "strains_along_the_cell_vectors_in_the_plane_percent": [-0.29, -0.29], "principal_strains_in_the_plane_percent": [-0.29, -0.29], "strain_along_the_growth_percent": 0.31, "mean_bonds_A": {"Ta–O": 1.975, "Sb–O": 1.97}, "mean_B_O_B_angles_degrees": {"in the plane": 154.8, "across the plane": 156.8}, "electronic_permittivity_r2scan": 4.03, "share_of_exact_exchange": 0.248, "orbitals_of_the_edges_r2scan": {"valence": {"O 2p": 0.999}, "conduction": {"O 2s": 0.141, "O 2p": 0.163, "Ta 6s": 0.007, "Ta 5d": 0.389, "Sb 5s": 0.298}}, "gap_eV": {"r²SCAN": 3.738, "HSE06": 4.804, "dielectric-dependent hybrid": 5.549, "that hybrid with spin–orbit coupling": 5.521}, "structure_before_relaxing_A": {"symbols": ["O", "O", "O", "O", "O", "O", "O", "O", "O", "O", "O", "O", "Ta", "Sb", "Sb", "Ta", "Na", "Na", "Na", "Na"], "cell": [[5.442, 0.0, 0.0], [0.0, 5.442, 0.0], [0.0, 0.0, 7.732609]], "positions": [[1.22445, 1.49655, -0.19331], [3.94545, 1.22445, 0.19331], [1.49655, 4.21755, -0.19331], [4.21755, 3.94545, 0.19331], [0.272108, 0.0, 1.933152], [2.448892, 2.721, 1.933152], [1.22445, 1.49655, 4.059614], [3.94545, 1.22445, 3.672995], [1.49655, 4.21755, 4.059614], [4.21755, 3.94545, 3.672995], [-0.272108, 0.0, 5.799457], [2.993108, 2.721, 5.799457], [0.0, 0.0, 0.0], [2.721, 2.721, 0.0], [0.0, 0.0, 3.866304], [2.721, 2.721, 3.866304], [2.721, 0.0, 1.933152], [0.0, 2.721, 1.933152], [2.721, 0.0, 5.799457], [0.0, 2.721, 5.799457]]}, "structure_after_relaxing_A": {"symbols": ["O", "O", "O", "O", "O", "O", "O", "O", "O", "O", "O", "O", "Ta", "Sb", "Sb", "Ta", "Na", "Na", "Na", "Na"], "cell": [[5.442, 0.0, 0.0], [0.0, 5.442, 0.0], [0.001535, 0.0, 7.742961]], "positions": [[1.134752, 1.588731, 7.457301], [3.848405, 1.134503, 0.279662], [1.59513, 4.307497, 7.463299], [4.308783, 3.853269, 0.28566], [0.389073, 0.083798, 1.937688], [2.332695, 2.804798, 1.933793], [1.128173, 1.586497, 4.151143], [3.854984, 1.132269, 3.58582], [1.588551, 4.309731, 4.157141], [4.315363, 3.855503, 3.591819], [5.054462, -0.083798, 5.805273], [3.110841, 2.637202, 5.809169], [0.0, -0.0, 0.0], [2.721, 2.721, 0.0], [0.000768, -0.0, 3.871481], [2.721768, 2.721, 3.871481], [2.74024, -0.149253, 1.932927], [-0.018472, 2.571747, 1.938553], [2.703296, 0.149253, 5.810034], [0.020007, 2.870253, 5.804408]]}}], "superlattice": {"thicknesses_A": {"NaNb₀.₂₅Sb₀.₇₅O₃": 21.2, "NaTa₀.₅Sb₀.₅O₃": 25.2}, "atoms_held": [1, 3, 6, 8, 11, 14, 17, 20, 23, 26, 29, 31, 34, 36, 39, 42, 45, 48, 51, 53, 56, 59, 63, 66, 70, 73, 76, 79, 82, 85, 89, 92, 95, 98, 102, 105, 108, 111, 115, 118], "structure_before_relaxing_A": {"symbols": ["O", "O", "O", "O", "O", "O", "O", "O", "O", "O", "O", "O", "O", "O", "O", "O", "O", "O", "O", "O", "O", "O", "O", "O", "O", "O", "O", "O", "O", "O", "O", "O", "O", "Nb", "Nb", "Nb", "Sb", "Sb", "Sb", "Sb", "Sb", "Sb", "Sb", "Sb", "Na", "Na", "Na", "Na", "Na", "Na", "Na", "Na", "Na", "Na", "Na", "O", "O", "O", "O", "O", "O", "O", "O", "O", "O", "O", "O", "O", "O", "O", "O", "O", "O", "O", "O", "O", "O", "O", "O", "O", "O", "O", "O", "O", "O", "O", "O", "O", "O", "O", "O", "O", "O", "O", "Ta", "Ta", "Ta", "Sb", "Sb", "Sb", "Sb", "Sb", "Sb", "Sb", "Ta", "Ta", "Ta", "Na", "Na", "Na", "Na", "Na", "Na", "Na", "Na", "Na", "Na", "Na", "Na", "Na"], "cell": [[5.442, 0.0, 0.0], [0.0, 5.442, 0.0], [-0.000728, 0.033679, 46.363218]], "positions": [[1.141585, 1.614127, 46.07432], [1.140234, 1.592695, 7.419682], [1.138155, 1.604942, 15.128262], [3.852802, 1.157142, 8.004064], [3.850723, 1.169389, 15.712644], [1.586391, 4.330784, 46.067734], [1.58504, 4.309352, 7.413096], [1.582961, 4.321599, 15.121676], [4.297608, 3.873799, 7.997478], [4.295529, 3.886046, 15.706058], [0.405417, 0.086169, 1.933619], [0.403338, 0.098416, 9.642199], [0.401259, 0.110663, 17.350779], [2.258472, 2.844776, 1.930765], [2.256393, 2.857023, 9.639345], [2.254314, 2.86927, 17.347925], [1.107505, 1.614008, 4.185324], [1.105426, 1.626255, 11.893904], [1.103347, 1.638502, 19.602484], [3.827213, 1.122971, 3.507393], [3.825134, 1.135218, 11.215973], [3.823055, 1.147465, 18.924553], [1.612708, 4.331276, 4.201187], [1.610629, 4.343523, 11.909767], [1.60855, 4.35577, 19.618347], [4.332416, 3.840239, 3.523256], [4.330337, 3.852486, 11.231836], [4.328258, 3.864733, 18.940416], [5.034504, 5.368078, 5.77496], [5.032425, 5.380325, 13.48354], [3.181449, 2.609471, 5.777815], [3.17937, 2.621718, 13.486395], [3.177291, 2.633965, 21.194975], [0.0, 0.0, 0.0], [5.439921, 0.012247, 7.70858], [5.437842, 0.024494, 15.41716], [2.718921, 2.733247, 7.70858], [2.716842, 2.745494, 15.41716], [5.44096, 0.006123, 3.85429], [5.438881, 0.01837, 11.56287], [5.436802, 0.030617, 19.27145], [2.71996, 2.727123, 3.85429], [2.717881, 2.73937, 11.56287], [2.715802, 2.751617, 19.27145], [2.742239, 5.267781, 1.915893], [2.74016, 5.280028, 9.624473], [2.738081, 5.292275, 17.333053], [5.402873, 2.547276, 1.920267], [5.400794, 2.559523, 9.628847], [5.398715, 2.57177, 17.337427], [2.697682, 0.186466, 5.792687], [2.695603, 0.198713, 13.501267], [0.037048, 2.906971, 5.788313], [0.034969, 2.919218, 13.496893], [0.03289, 2.931465, 21.205473], [1.127883, 1.62241, 22.848675], [1.129418, 1.62241, 30.591636], [1.130953, 1.62241, 38.334597], [3.843071, 1.168182, 23.413997], [3.844606, 1.168182, 31.156958], [3.846141, 1.168182, 38.899919], [3.848405, 1.134503, 0.279662], [1.588261, 4.341176, 22.854673], [1.589796, 4.341176, 30.597634], [1.591331, 4.341176, 38.340595], [4.303449, 3.886948, 23.419995], [4.304984, 3.886948, 31.162956], [4.306519, 3.886948, 38.905917], [4.308783, 3.853269, 0.28566], [0.383739, 0.117477, 25.072023], [0.385274, 0.117477, 32.814984], [0.386809, 0.117477, 40.557945], [2.327361, 2.838477, 25.068128], [2.328896, 2.838477, 32.811089], [2.330431, 2.838477, 40.55405], [1.122839, 1.620176, 27.285478], [1.124374, 1.620176, 35.028439], [1.125909, 1.620176, 42.7714], [3.84965, 1.165948, 26.720155], [3.851185, 1.165948, 34.463116], [3.85272, 1.165948, 42.206077], [1.583217, 4.34341, 27.291476], [1.584752, 4.34341, 35.034437], [1.586287, 4.34341, 42.777398], [4.310029, 3.889182, 26.726154], [4.311564, 3.889182, 34.469115], [4.313099, 3.889182, 42.212076], [5.047593, 5.391881, 21.196647], [5.049128, 5.391881, 28.939608], [5.050663, 5.391881, 36.682569], [5.052198, 5.391881, 44.42553], [3.105507, 2.670881, 28.943504], [3.107042, 2.670881, 36.686465], [3.108577, 2.670881, 44.429426], [5.436666, 0.033679, 23.134335], [5.438201, 0.033679, 30.877296], [5.439736, 0.033679, 38.620257], [2.715666, 2.754679, 23.134335], [2.717201, 2.754679, 30.877296], [2.718736, 2.754679, 38.620257], [2.721, 2.721, -0.0], [5.437434, 0.033679, 27.005816], [5.438969, 0.033679, 34.748777], [5.440504, 0.033679, 42.491738], [2.716434, 2.754679, 27.005816], [2.717969, 2.754679, 34.748777], [2.719504, 2.754679, 42.491738], [2.734906, 5.326426, 25.067262], [2.736441, 5.326426, 32.810223], [2.737976, 5.326426, 40.553184], [5.418194, 2.605426, 25.072888], [5.419729, 2.605426, 32.815849], [5.421264, 2.605426, 40.55881], [2.696427, 0.182932, 21.201408], [2.697962, 0.182932, 28.944369], [2.699497, 0.182932, 36.68733], [2.701032, 0.182932, 44.430291], [0.014673, 2.903932, 28.938743], [0.016208, 2.903932, 36.681704], [0.017743, 2.903932, 44.424665]]}, "structure_after_relaxing_A": {"symbols": ["O", "O", "O", "O", "O", "O", "O", "O", "O", "O", "O", "O", "O", "O", "O", "O", "O", "O", "O", "O", "O", "O", "O", "O", "O", "O", "O", "O", "O", "O", "O", "O", "O", "Nb", "Nb", "Nb", "Sb", "Sb", "Sb", "Sb", "Sb", "Sb", "Sb", "Sb", "Na", "Na", "Na", "Na", "Na", "Na", "Na", "Na", "Na", "Na", "Na", "O", "O", "O", "O", "O", "O", "O", "O", "O", "O", "O", "O", "O", "O", "O", "O", "O", "O", "O", "O", "O", "O", "O", "O", "O", "O", "O", "O", "O", "O", "O", "O", "O", "O", "O", "O", "O", "O", "O", "Ta", "Ta", "Ta", "Sb", "Sb", "Sb", "Sb", "Sb", "Sb", "Sb", "Ta", "Ta", "Ta", "Na", "Na", "Na", "Na", "Na", "Na", "Na", "Na", "Na", "Na", "Na", "Na", "Na"], "cell": [[5.442, 0.0, 0.0], [0.0, 5.442, 0.0], [-0.000728, 0.033679, 46.363218]], "positions": [[1.136175, 1.616878, 46.071301], [1.140234, 1.592695, 7.419682], [1.138147, 1.604553, 15.131146], [3.852802, 1.157142, 8.004064], [3.850979, 1.16891, 15.714395], [1.591078, 4.334025, 46.071803], [1.58504, 4.309352, 7.413096], [1.583185, 4.321282, 15.124874], [4.297608, 3.873799, 7.997478], [4.295804, 3.885579, 15.707512], [0.403206, 0.086983, 1.930753], [0.403338, 0.098416, 9.642199], [0.399173, 0.10928, 17.355825], [2.259935, 2.841577, 1.932452], [2.256393, 2.857023, 9.639345], [2.256979, 2.867365, 17.350966], [1.108046, 1.613236, 4.185347], [1.105426, 1.626255, 11.893904], [1.103292, 1.637506, 19.608031], [3.827079, 1.121811, 3.506981], [3.825134, 1.135218, 11.215973], [3.822792, 1.143395, 18.934412], [1.61375, 4.330835, 4.199599], [1.610629, 4.343523, 11.909767], [1.610945, 4.354187, 19.622023], [4.333492, 3.838709, 3.522463], [4.330337, 3.852486, 11.231836], [4.330869, 3.861374, 18.947281], [5.035323, 5.367368, 5.774071], [5.032425, 5.380325, 13.48354], [3.181992, 2.609329, 5.778316], [3.17937, 2.621718, 13.486395], [3.175772, 2.6334, 21.197738], [0.000354, -0.004016, -0.006287], [5.439921, 0.012247, 7.70858], [5.437981, 0.024181, 15.419879], [2.718921, 2.733247, 7.70858], [2.717313, 2.74502, 15.418109], [5.441535, 0.005454, 3.852386], [5.438881, 0.01837, 11.56287], [5.438056, 0.027992, 19.279666], [2.720997, 2.726201, 3.855592], [2.717881, 2.73937, 11.56287], [2.716131, 2.749124, 19.274525], [2.741879, 5.26738, 1.91367], [2.74016, 5.280028, 9.624473], [2.738859, 5.290515, 17.336754], [5.404272, 2.545003, 1.918562], [5.400794, 2.559523, 9.628847], [5.399612, 2.570805, 17.340118], [2.697721, 0.185636, 5.792175], [2.695603, 0.198713, 13.501267], [0.0373, 2.906895, 5.787804], [0.034969, 2.919218, 13.496893], [0.033368, 2.92892, 21.209453], [1.134729, 1.619021, 22.845621], [1.129418, 1.62241, 30.591636], [1.130975, 1.62231, 38.333589], [3.848212, 1.174497, 23.419204], [3.844606, 1.168182, 31.156958], [3.846398, 1.167733, 38.899866], [3.850279, 1.136209, 0.284005], [1.585835, 4.337193, 22.845212], [1.589796, 4.341176, 30.597634], [1.591935, 4.34109, 38.339491], [4.301417, 3.891815, 23.420155], [4.304984, 3.886948, 31.162956], [4.307298, 3.886592, 38.906078], [4.304974, 3.854007, 0.281418], [0.385522, 0.114464, 25.071178], [0.385274, 0.117477, 32.814984], [0.389687, 0.116613, 40.555682], [2.328728, 2.842127, 25.062533], [2.328896, 2.838477, 32.811089], [2.32988, 2.83888, 40.553481], [1.121652, 1.621654, 27.281704], [1.124374, 1.620176, 35.028439], [1.126295, 1.619747, 42.768948], [3.849701, 1.166832, 26.717411], [3.851185, 1.165948, 34.463116], [3.853225, 1.165756, 42.199632], [1.583347, 4.344287, 27.290654], [1.584752, 4.34341, 35.034437], [1.587029, 4.342699, 42.776774], [4.309757, 3.890135, 26.725493], [4.311564, 3.889182, 34.469115], [4.313738, 3.888388, 42.209316], [5.034275, 5.387833, 21.200729], [5.049322, 5.393398, 28.939154], [5.050663, 5.391881, 36.682569], [5.05143, 5.394075, 44.420384], [3.104045, 2.670823, 28.941897], [3.107042, 2.670881, 36.686465], [3.110745, 2.665943, 44.429909], [5.437701, 0.037099, 23.135516], [5.438201, 0.033679, 30.877296], [5.44013, 0.033404, 38.619036], [2.718049, 2.756955, 23.124866], [2.717201, 2.754679, 30.877296], [2.718942, 2.75444, 38.620415], [2.720356, 2.717987, 0.004335], [5.437145, 0.03425, 27.005626], [5.438969, 0.033679, 34.748777], [5.441278, 0.033357, 42.486919], [2.715753, 2.755435, 27.002139], [2.717969, 2.754679, 34.748777], [2.720637, 2.753753, 42.492069], [2.736779, 5.324584, 25.067589], [2.736441, 5.326426, 32.810223], [2.738831, 5.324952, 40.552087], [5.417042, 2.608704, 25.073303], [5.419729, 2.605426, 32.815849], [5.421634, 2.60521, 40.558137], [2.696789, 0.211438, 21.213738], [2.697671, 0.182808, 28.944355], [2.699497, 0.182932, 36.68733], [2.699231, 0.183103, 44.430304], [0.014669, 2.902839, 28.938232], [0.016208, 2.903932, 36.681704], [0.019786, 2.904394, 44.425767]]}}, "run_times": ["r²SCAN relaxation of a strained layer in the DFT code, 4 runs (20 atoms): 44 to 67 s each on 16 vCPUs (Intel Xeon).", "r²SCAN bands and permittivity of a strained layer in the DFT code, 2 runs (20 atoms): 144 to 147 s each on 16 vCPUs (Intel Xeon).", "r²SCAN, HSE06, dielectric-dependent hybrid and spin–orbit levels of a strained layer in the DFT code, 2 runs (20 atoms): 108 to 193 s each on 16 vCPUs (Intel Xeon).", "r²SCAN relaxation of the superlattice (120 atoms): 177 s on 16 vCPUs (Intel Xeon)."]}